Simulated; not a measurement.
{"formula": "Fe2Cr(PO4)3", "space_group": "R-3c", "property": "orbital make-up of the electronic states", "method": {"name": "r²SCAN+U (U = 2.5 eV on Fe and 1 eV on Cr), with Löwdin's projections of the states", "program": "our DFT code", "known_error": "In our tests on eleven compounds of Cr to Ni, VASP's U, which acts on other orbitals than our DFT code's, gave the d states 1 to 9 points more of the valence edge, in one made the lowest empty state another band's, and moved the d states' centre up by up to 0.4 eV and the anion's p down by up to 0.6 in the five where those were compared, while another choice of orbitals often changes a share by 10 to 60% of itself."}, "notes": ["Our DFT code projects the states on free atoms' orbitals, made orthogonal by Löwdin's method, and our own script averages over energy, so counts and shares are approximate.", "A shell's centre is the mean energy of the middle 80% of its filled states, over all its element's atoms, and its marks are the means around their 10% and 90% points. Its count includes its share of the bonds, so a formally empty shell has one too.", "What a shell has below the lowest energy that is counted, as in the 2s bands of N, O and F, is left out, so its count can be short.", "Energies are from the valence-band top, and states are counted down to −12 eV. A shell may have gaps between its marks, so its centre is a mean and needn't be a level. Weight in a distant band can pull a mark far out, and the centre too.", "The U lowers the filled states of the shell that it acts on and raises the empty ones, so these figures depend on its size.", "The shares of the highest filled and the lowest empty state are means over any states that are degenerate with them. Those within 0.3 eV can differ, since a flatter band nearby can outweigh that state.", "The rest of the states lies in shells that aren't named, such as most elements' outer s, or in no orbital, as between the atoms. Most metals' empty p shells aren't projected on, so their neighbours' counts and shares take in part of that weight.", "The remaining notes are on the crystal's structure and ground state.", "In our tests on oxides, the gap in r²SCAN with a U missed measured ones by 0.5 eV on average, and was about as often too wide as too narrow.", "r²SCAN+U can choose the wrong magnetic order, or give one to a crystal that really has none."], "structure": {"cell": {"a": 8.548, "c": 20.001}, "sites": [["Fe", "12c", 0, 0, 0.1464], ["Cr", "6b", 0, 0, 0], ["P", "18e", 0.2999, 0, 0.25], ["O", "36f", 0.0076, 0.1748, 0.9289], ["O", "36f", 0.0128, 0.2067, 0.3122]], "relaxed_in": "r²SCAN+U (U = 2.5 eV on Fe and 1 eV on Cr)", "starting_structure": "a calculated one from the Materials Project"}, "values": {"filled_shells": {"Fe 3d": {"electrons_per_atom": 5.6, "centre_eV": -5.49, "lower_mark_eV": -7.6, "upper_mark_eV": -1.6}, "Cr 3d": {"electrons_per_atom": 4.0, "centre_eV": -2.37, "lower_mark_eV": -5.8, "upper_mark_eV": -0.5}, "P 3p": {"electrons_per_atom": 1.0, "centre_eV": -5.21, "lower_mark_eV": -7.1, "upper_mark_eV": -2.3}, "O 2p": {"electrons_per_atom": 5.1, "centre_eV": -2.98, "lower_mark_eV": -7.0, "upper_mark_eV": -0.4}}, "shares_within_0.3_eV_of_the_valence_band_top_percent": {"O 2p": 89, "Cr 3d": 5, "Fe 3d": 4, "the rest": 2}, "shares_within_0.3_eV_of_the_conduction_band_bottom_percent": {"Cr 3d": 40, "Fe 3d": 38, "O 2p": 13, "P 3p": 1, "the rest": 7}, "shares_of_the_highest_filled_state_percent": {"O 2p": 86, "Fe 3d": 7, "Cr 3d": 5, "the rest": 2}, "shares_of_the_lowest_empty_state_percent": {"Cr 3d": 53, "Fe 3d": 24, "O 2p": 12, "P 3p": 2, "the rest": 9}}, "ground_state": {"method": "r²SCAN+U", "program": "our DFT code", "energy_above_hull_meV_per_atom": 42, "magnetic_order": "antiferromagnetic"}, "run_times": {"this_property": ["Our DFT code, r²SCAN+U single point with density of states (36 atoms, 4×4×4 k-mesh, 8×8×8 k-mesh for the density of states, spin-polarised): 1.8 min on 16 vCPUs (AMD EPYC)."]}}